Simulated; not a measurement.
{"formula": "CuGeSbO5", "space_group": "C2/c", "property": "elastic stiffness", "method": {"name": "r²SCAN, from the stresses under strains of about 2% with the atoms relaxed, at 0 K", "program": "dft", "known_error": "In our tests of r²SCAN on semiconductors and insulators without moments, the bulk modulus was typically 6% from the measured one (167 crystals), and the shear modulus 4%, mostly too high (57). The strained cells have tetrahedra with Blöchl's correction."}, "notes": ["The constants are the independent ones, in Voigt's notation, with x along a and y in the plane of a and b.", "The first three moduli are a polycrystal's, as Hill's means of Reuss's and Voigt's bounds, and they give the sound speeds and the Debye temperature. The hydrostatic bulk modulus is a single crystal's, in the limit of zero pressure. The minimum conductivity is Cahill's estimate of what vibrations alone would carry in the same solid fully disordered, at high temperature, and isn't the crystal's.", "An elastically stable crystal can still have unstable vibrations.", "The values leave out spin–orbit coupling.", "The remaining notes are on the crystal's structure and ground state.", "r²SCAN binds monovalent Cu in oxides too weakly against divalent Cu and the metal, by about 0.1 eV for each Cu atom in our test against measurement. So it makes Cu₂O unstable against CuO and Cu, though the real one is stable.", "r²SCAN puts Cu's and Ag's filled d levels too high, so such a compound's gap is typically 0.8 to 1.5 eV too narrow, and can close."], "structure": {"cell": {"a": 6.121, "b": 9.282, "c": 7.301, "beta": 113.44}, "sites": [["Cu", "4e", 0, 0.3143, 0.25], ["Ge", "4e", 0, 0.7017, 0.25], ["Sb", "4a", 0, 0, 0], ["O", "4e", 0, 0.0811, 0.25], ["O", "8f", 0.1543, 0.1835, 0.6435], ["O", "8f", 0.1876, 0.4085, 0.9419]], "relaxed_in": "r²SCAN", "starting_structure": "a calculated one from the Alexandria database"}, "values": {"bulk_modulus_GPa": 124, "shear_modulus_GPa": 58.5, "young_modulus_GPa": 152, "poisson_ratio": 0.3, "elastically_stable": true, "elastic_constants_GPa": {"C11": 190, "C12": 107, "C13": 85.5, "C22": 211, "C23": 79.0, "C33": 228, "C44": 56.5, "C55": 79.5, "C66": 54.0, "C15": 42.5, "C25": 45.5, "C35": -3.2, "C46": 7.1}, "density_g_per_cm3": 5.9, "hydrostatic_bulk_modulus_GPa": 118, "bulk_modulus_bounds_GPa": [118, 130], "shear_modulus_bounds_GPa": [55.2, 61.8], "universal_anisotropy_index": 0.69, "bulk_over_shear_modulus": 2.12, "young_moduli_along_x_y_z_GPa": [117, 136, 172], "linear_compressibilities_along_x_y_z_per_TPa": [3.46, 2.99, 2.01], "longitudinal_sound_speed_km_per_s": 5.86, "transverse_sound_speed_km_per_s": 3.15, "mean_sound_speed_km_per_s": 3.52, "debye_temperature_K": 459, "minimum_lattice_thermal_conductivity_W_per_m_K": 1.3}, "ground_state": {"method": "r²SCAN", "program": "dft", "energy_above_hull_meV_per_atom": 86, "magnetic_order": "none"}, "run_times": {"this_property": ["r²SCAN relaxation in a fixed cell for the elastic constants, 8 runs (16 atoms, 1,440 k-points): from 29 s (5 steps) to 88 s (7 steps) on 16 vCPUs, summing to 7.2 min."]}}